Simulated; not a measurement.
{"formula": "RbNaTl2Br8", "space_group": "I-4", "property": "effective masses", "method": {"name": "r²SCAN+rVV10 without spin–orbit coupling or phonons, as the bare bands' conductivity masses, averaged over each edge's carriers at 300 K", "program": "The DFT code and BoltzTraP2 26.3.1", "known_error": "We have no test on bands as narrow as its holes', whose masses depend strongly on the functional, and whose real carriers often hop as small polarons, while in our tests the electrons' masses of 12 semiconductors were 8% off HSE06's."}, "notes": ["A carrier's mass is the harmonic mean over directions.", "The distance to the next band is the least at one k-point, among the states within 0.1 eV of the edge.", "Spin–orbit coupling on its heavy atoms can change the masses markedly.", "Spin–orbit coupling splits a degenerate valence top, and can make the holes' density-of-states mass lighter.", "Values are capped at 50 mₑ. A heavier mass is only rough, and the interpolation's noise can make it far too light.", "The remaining notes are on the crystal's structure and ground state.", "The gap of a halide in r²SCAN+rVV10 is typically 25 to 35% too narrow, by our tests."], "structure": {"cell": {"a": 7.124, "c": 16.105}, "sites": [["Rb", "2a", 0, 0, 0], ["Na", "2c", 0, 0.5, 0.25], ["Tl", "2b", 0, 0, 0.5], ["Tl", "2d", 0, 0.5, 0.75], ["Br", "8g", 0.1659, 0.25, 0.4077], ["Br", "8g", 0.1817, 0.7611, 0.8308]], "relaxed_in": "r²SCAN+rVV10", "starting_structure": "a calculated one from the Alexandria database"}, "values": {"electron_mass_mₑ": 0.49, "electron_masses_by_direction_mₑ": {"in the ab plane": 0.44, "along c": 0.64}, "electron_density_of_states_mass_mₑ": 0.47, "effective_density_of_conduction_states_at_300_K_per_cm3": 8.2e+18, "conduction_bottom_at": "Γ", "distance_to_the_next_conduction_band_eV": 0.86, "hole_mass_mₑ": 4.0, "hole_masses_by_direction_mₑ": {"in the ab plane": 2.7, "along c": "over 50"}, "hole_density_of_states_mass_mₑ": 7.7, "effective_density_of_valence_states_at_300_K_per_cm3": 5.4e+20, "valence_top_at": "Γ", "distance_to_the_next_valence_band_eV": 0.0}, "ground_state": {"method": "r²SCAN+rVV10", "program": "dft", "energy_above_hull_meV_per_atom": 23, "magnetic_order": "none"}, "notes_on_the_results": {"notes": ["Holes, whose edge lies at Γ: 2.71 mₑ in the ab plane and 60 along c, with a harmonic mean of 3.98. Their density-of-states mass, with all bands and valleys, is 7.72 mₑ. Two bands meet at the edge, to within 5 meV."]}, "run_times": {"this_property": ["r²SCAN+rVV10 single point with band energies, 2 runs (12 atoms, 32 k-points, bands at 24 k-points): 28 to 32 s each on 4 vCPUs (Intel Xeon).", "r²SCAN+rVV10 single point with band energies, 4 runs (12 atoms, 32 k-points): from 25 s (bands at 116 k-points) to 67 s (bands at 320 k-points) on 16 vCPUs (Intel Xeon), summing to 2.9 min.", "BoltzTraP2, band interpolation and Boltzmann transport (12 atoms, 8 bands, 290 irreducible k-points): 9 s on 4 vCPUs (AMD EPYC).", "Together these used 51 vCPU-minutes."]}}